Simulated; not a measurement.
{"formula": "CaAgBiF6", "space_group": "P4_2nm", "property": "Seebeck coefficient against doping and temperature", "of": {"carriers": "electrons"}, "method": {"name": "Boltzmann equation at a constant relaxation time, on r²SCAN's bands with spin–orbit coupling", "program": "The DFT code and BoltzTraP2 26.3.1", "known_error": "In our only tests with gaps over 1 eV in r²SCAN, on three oxides and TiCoSb, whose gaps reach 2.2 eV, it fell short of all 14 measured coefficients, typically by a third. Our checks add no k-points between the lines that a note describes, so a value can occasionally be off by several times what they show, above all where many bands cross near an edge, as in a supercell."}, "notes": ["Each mass is that of one parabolic band with as many electrons and the same conductivity or Seebeck coefficient.", "The values without an axis are for grains of all orientations side by side.", "While one sign of carrier conducts, the coefficient depends on how the relaxation time changes with energy, and not on its length. The second set of values has scattering in proportion to the density of states, which in doped crystals missed measurements by more, nearly always falling short, and sometimes had the wrong sign.", "Doping only moves the Fermi level in the static crystal's bands, which is crude at 10²¹ per cm³. Phonon drag and polarons are left out, and whether the crystal can be so doped or so heated isn't calculated.", "The remaining notes are on the crystal's structure and ground state.", "r²SCAN puts Cu's and Ag's filled d levels too high, so such a compound's gap is typically 1 to 2 eV too narrow, and can close.", "With spin–orbit coupling a gap in r²SCAN is usually too narrow, so it needn't be nearer the real one than the gap without."], "caution": "Some of these results are doubtful; see the notes after them.", "values": {"net_doping_per_cm3": [1e+18, 1e+19, 1e+20, 1e+21], "seebeck_coefficient_microvolt_per_K": {"300 K": [-754, -555, -358, -164], "600 K": [-798, -599, -401, -199], "900 K": [-810, -612, -413, -210]}, "seebeck_coefficient_with_scattering_by_density_of_states_microvolt_per_K": {"300 K": [-731, -533, -337, -156], "600 K": [-796, -597, -399, -202], "900 K": [-825, -626, -428, -229]}, "seebeck_coefficient_by_axis_microvolt_per_K": {"a": {"300 K": [-755, -557, -359, -163], "600 K": [-798, -599, -401, -199], "900 K": [-810, -611, -413, -210]}, "c": {"300 K": [-740, -542, -346, -166], "600 K": [-798, -600, -402, -202], "900 K": [-815, -616, -418, -216]}}, "conductivity_over_relaxation_time_1e18_per_ohm_m_s": {"300 K": [0.0042, 0.042, 0.41, 3.9], "600 K": [0.0034, 0.034, 0.34, 3.2], "900 K": [0.0028, 0.028, 0.28, 2.6]}, "conductivity_over_relaxation_time_by_axis_1e18_per_ohm_m_s": {"a": {"300 K": [0.0056, 0.056, 0.55, 5.3], "600 K": [0.0046, 0.046, 0.46, 4.3], "900 K": [0.0037, 0.037, 0.37, 3.5]}, "c": {"300 K": [0.0013, 0.013, 0.13, 1.2], "600 K": [0.0011, 0.011, 0.11, 1.0], "900 K": [0.00087, 0.0087, 0.087, 0.83]}}, "fermi_level_above_the_conduction_band_bottom_eV": {"300 K": [-0.17, -0.11, -0.05, 0.02], "600 K": [-0.38, -0.27, -0.15, -0.02], "900 K": [-0.61, -0.44, -0.25, -0.06]}, "conductivity_mass_in_electron_masses": {"300 K": [6.8, 6.8, 6.8, 7.2], "600 K": [8.3, 8.3, 8.3, 8.7], "900 K": [10, 10, 10, 11]}, "seebeck_mass_in_electron_masses": {"300 K": [7.5, 7.5, 7.5, 6.9], "600 K": [5.3, 5.3, 5.2, 4.8], "900 K": [3.9, 3.9, 3.8, 3.5]}, "highest_power_factor_over_relaxation_time_1e10_W_per_m_K2_s": {"300 K": 10, "600 K": 13, "900 K": 12}, "doping_at_that_power_factor_per_cm3": {"300 K": 9e+20, "600 K": 1e+21, "900 K": 1e+21}, "seebeck_coefficient_at_that_power_factor_microvolt_per_K": {"300 K": -173, "600 K": -199, "900 K": -210}, "gap_of_these_bands_eV": 3.11}, "structure": {"cell": {"a": 5.298, "c": 11.082}, "sites": [["Ag", "2a", 0, 0, 0], ["Ca", "2a", 0, 0, 0.3338], ["Bi", "2a", 0, 0, 0.6653], ["F", "4c", 0.1846, 0.1846, 0.4969], ["F", "4c", 0.1998, 0.1998, 0.1816], ["F", "4c", 0.1999, 0.1999, 0.8156]], "relaxed_in": "r²SCAN", "starting_structure": "a calculated one from the Alexandria database"}, "ground_state": {"method": "r²SCAN", "program": "dft", "energy_above_hull_meV_per_atom": 88, "magnetic_order": "none"}, "notes_on_the_results": {"notes": ["The electrons are so heavy that they may hop rather than move in bands, which the calculation assumes.", "The bands have a gap of 3.11 eV, against a gap of 3.74 eV without spin–orbit coupling.", "Within 0.3 eV of their bottom, the conduction bands have minima at a point near k = (0.5, 0.08, 0.5) (2 valleys, in one spin–orbit branch), at R (2 valleys, in one spin–orbit branch, 0.02 eV higher), at X (2 valleys, in one spin–orbit branch, 0.03 eV higher), at a point near k = (0.5, 0, 0.31) (2 valleys, in one spin–orbit branch, 0.05 eV higher) and further off at other points. Here k is in the reciprocal axes of the conventional cell. Valleys with a barrier of under 15 meV between them count as one. Where the coupling parts the spins, a valley that is named for a point may lie beside it. Where two bands cross, the interpolation can make the crossing look like a valley.", "The sums count the calculated bands' states within 1.2 eV of the band edges, with BoltzTraP2's limit on the Fermi function's argument (fd._FD_XMAX) set to 60. For the second set, our script finds the mean squared velocity at each energy in bins of 0.005 meV, on up to eight randomly shifted k-meshes.", "BoltzTraP2 interpolated the bands from 342 k-points that symmetry leaves distinct, and misses further points near the edges by about 1 meV. The crystal's lattice planes lie up to 11.1 Å apart, so each k-point near a band edge was put on a line of 16 across the zone, at right angles to those planes. As a check, the sums were repeated with lines of half as many, and with a Fourier series that is smoother from one line to the next, each time with other random shifts. That changes the given tables of Seebeck coefficients and conductivities by 3% or less, with a coefficient's size taken as at least 86 μV/K and at most 500.", "The highest power factor is sought among the dopings of 10¹⁷ to 10²¹ per cm³ that give the coefficient the carriers' own sign, and leave the Fermi level within 0.5 eV of the gap. At 600 and 900 K it is still rising at one of those limits."]}, "run_times": {"this_property": ["r²SCAN+SOC single point with band energies, 2 runs (18 atoms, 32 k-points): 24 s (bands at 24 k-points) and 63 s (bands at 93 k-points) on 16 vCPUs (AMD EPYC).", "r²SCAN+SOC single point with band energies, 2 runs (18 atoms, 32 k-points): 4.6 min (bands at 131 k-points) and 4.8 min (bands at 132 k-points) on 16 vCPUs (Intel Xeon).", "BoltzTraP2, band interpolation and Boltzmann transport, 3 runs (18 atoms, 26 bands): from 29 s (190 irreducible k-points) to 40 s (342 irreducible k-points) on 4 vCPUs (AMD EPYC), summing to 98 s.", "BoltzTraP2, band interpolation and search for valleys (18 atoms, 26 bands, 85 irreducible k-points): 2 s on 4 vCPUs (AMD EPYC).", "Together these used 3.0 vCPU-hours."]}}